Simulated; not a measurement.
{"formula": "RbKPdAs", "space_group": "Ama2", "property": "Bader charges", "method": {"name": "r²SCAN+rVV10, with Bader's analysis of the density", "program": "our DFT code", "known_error": "In our tests on over 100 crystals, our DFT code's and VASP's mean charges of an element differed by 0.01 e in the median, and by about 0.3 e at most, in perchlorates, where our DFT code's match a calculation with all the electrons."}, "notes": ["A Bader charge is not an oxidation state: in a salt it's usually smaller, and in an alloy it also counts how the atoms share the space.", "Our own script averages the atoms' charges, and gives any maximum of the density on a bond between two like atoms of a non-metal or metalloid to those atoms.", "Electrons between the atoms, as in an electride, count as an atom's unless the density has a maximum there.", "The remaining notes are on the crystal's structure and ground state.", "r²SCAN+rVV10 can give a metal moments that are too large, or that the real one lacks, and can choose the wrong order."], "caution": "The crystal's structure or ground state is in some doubt; see the notes after the results.", "structure": {"cell": {"a": 5.816, "b": 7.82, "c": 10.07}, "sites": [["Rb", "4b", 0.25, 0.1483, 0], ["K", "4b", 0.25, 0.1511, 0.3413], ["Pd", "4a", 0, 0, 0.6656], ["As", "4b", 0.25, 0.2492, 0.6718]], "relaxed_in": "r²SCAN+rVV10", "starting_structure": "a calculated one from the Open Quantum Materials Database"}, "values": {"mean_charges_e": {"Rb": 0.71, "K": 0.75, "Pd": -0.47, "As": -0.98}, "mean_basin_volumes_Å3": {"Rb": 27.4, "K": 22.3, "Pd": 29.2, "As": 35.6}}, "ground_state": {"method": "r²SCAN+rVV10", "program": "our DFT code", "energy_above_hull_meV_per_atom": 5, "magnetic_order": "ferromagnetic", "kind_of_order_is_decided_in_this_method": false}, "notes_on_the_results": {"notes": ["The remaining notes are on the crystal's structure and ground state.", "The magnetic order is undecided, since a rougher run with opposed spins, which are slight within the atomic spheres, ended near or below parallel spins and wasn't followed up."]}, "run_times": {"this_property": ["Our DFT code, r²SCAN+rVV10 single point with Bader charges (8 atoms, 480 k-points, spin-polarised): 68 s on 16 vCPUs (Intel Xeon)."]}}